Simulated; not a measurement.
{"formula": "MgSc2HfS6", "space_group": "R3", "property": "Seebeck coefficient against doping and temperature", "of": {"carriers": "holes"}, "method": {"name": "Boltzmann equation at a constant relaxation time, on r²SCAN's bands with spin–orbit coupling", "program": "The DFT code and BoltzTraP2 26.3.1", "known_error": "In our only tests with gaps over 1 eV in r²SCAN, on three oxides and TiCoSb, whose gaps reach 2.2 eV, it fell short of all 14 measured coefficients, typically by a third."}, "notes": ["BoltzTraP2 interpolated the bands from 322 k-points that symmetry leaves distinct, and misses further points near the edges by about 1 meV.", "Each mass is that of one parabolic band with as many holes and the same conductivity or Seebeck coefficient.", "The values without an axis are for grains of all orientations side by side.", "While one sign of carrier conducts, the coefficient depends on how the relaxation time changes with energy, and not on its length. The second set of values has scattering in proportion to the density of states, which in doped crystals missed measurements by more, nearly always falling short, and sometimes had the wrong sign.", "Doping only moves the Fermi level in the static crystal's bands, which is crude at 10²¹ per cm³. Phonon drag and polarons are left out, and whether the crystal can be so doped or so heated isn't calculated.", "The remaining notes are on the crystal's structure and ground state.", "The gap in r²SCAN is typically 20 to 30% too narrow, by our tests."], "values": {"net_doping_per_cm3": [1e+18, 1e+19, 1e+20, 1e+21], "seebeck_coefficient_microvolt_per_K": {"300 K": [476, 287, 139, 60], "600 K": [621, 425, 244, 114], "900 K": [706, 509, 317, 156]}, "seebeck_coefficient_with_scattering_by_density_of_states_microvolt_per_K": {"300 K": [378, 189, 58, 8], "600 K": [505, 309, 134, 23], "900 K": [587, 389, 200, 52]}, "seebeck_coefficient_by_axis_microvolt_per_K": {"a": {"300 K": [503, 312, 151, 56], "600 K": [632, 436, 249, 107], "900 K": [707, 510, 316, 149]}, "c": {"300 K": [448, 258, 120, 68], "600 K": [604, 409, 235, 126], "900 K": [705, 508, 319, 166]}}, "conductivity_over_relaxation_time_1e18_per_ohm_m_s": {"300 K": [0.035, 0.34, 2.9, 20], "600 K": [0.026, 0.26, 2.4, 18], "900 K": [0.02, 0.2, 1.9, 15]}, "conductivity_over_relaxation_time_by_axis_1e18_per_ohm_m_s": {"a": {"300 K": [0.027, 0.27, 2.6, 20], "600 K": [0.024, 0.23, 2.3, 17], "900 K": [0.018, 0.18, 1.8, 14]}, "c": {"300 K": [0.052, 0.48, 3.4, 21], "600 K": [0.031, 0.31, 2.7, 20], "900 K": [0.023, 0.23, 2.2, 18]}}, "fermi_level_below_the_valence_band_top_eV": {"300 K": [-0.07, -0.01, 0.07, 0.23], "600 K": [-0.23, -0.11, 0.02, 0.21], "900 K": [-0.42, -0.24, -0.06, 0.16]}, "conductivity_mass_in_electron_masses": {"300 K": [0.8, 0.83, 0.98, 1.4], "600 K": [1.1, 1.1, 1.2, 1.5], "900 K": [1.4, 1.4, 1.5, 1.8]}, "seebeck_mass_in_electron_masses": {"300 K": [0.87, 0.92, 1.2, 2.0], "600 K": [1.3, 1.4, 1.5, 2.1], "900 K": [1.7, 1.7, 1.8, 2.1]}, "highest_power_factor_over_relaxation_time_1e10_W_per_m_K2_s": {"300 K": 7.4, "600 K": 24, "900 K": 37}, "doping_at_that_power_factor_per_cm3": {"300 K": 1e+21, "600 K": 1e+21, "900 K": 1e+21}, "seebeck_coefficient_at_that_power_factor_microvolt_per_K": {"300 K": 60, "600 K": 114, "900 K": 156}, "with_a_coefficient_of_at_least_100_microvolt_per_K": {"highest_power_factor_over_relaxation_time_1e10_W_per_m_K2_s": {"300 K": 6.2}, "doping_at_that_power_factor_per_cm3": {"300 K": 2e+20}, "seebeck_coefficient_at_that_power_factor_microvolt_per_K": {"300 K": 101}}, "gap_of_these_bands_eV": 2.01}, "structure": {"cell": {"a": 6.434, "c": 17.585}, "sites": [["Mg", "3a", 0, 0, 0], ["Sc", "3a", 0, 0, 0.195], ["Sc", "3a", 0, 0, 0.6977], ["Hf", "3a", 0, 0, 0.5061], ["S", "9b", 0.009, 0.3179, 0.1008], ["S", "9b", 0.0296, 0.6725, 0.2673]], "relaxed_in": "r²SCAN", "starting_structure": "a calculated one from the Alexandria database"}, "ground_state": {"method": "r²SCAN", "program": "dft", "energy_above_hull_meV_per_atom": 51, "magnetic_order": "none"}, "notes_on_the_results": {"notes": ["The bands have a gap of 2.01 eV, against a gap of 2.04 eV without spin–orbit coupling.", "Within 0.3 eV of their top, the valence bands have maxima at Γ (one valley), at Γ (one valley, 0.05 eV lower) and at Γ (one valley, 0.15 eV lower).", "The highest power factor is sought among the dopings of 10¹⁷ to 10²¹ per cm³ that give the coefficient the carriers' own sign, and leave the Fermi level within 0.5 eV of the gap. At 300, 600 and 900 K it is still rising at one of those limits. At 300 K its coefficient is under 100 μV/K in size, so the carriers' own conduction of heat would leave a poor thermoelectric."]}, "run_times": {"this_property": ["r²SCAN+SOC single point with band energies, 3 runs (10 atoms, 4×4×4 k-mesh): from 23 s (bands at 40 k-points) to 83 s (bands at 209 k-points) on 16 vCPUs (Intel Xeon), summing to 2.5 min.", "BoltzTraP2, band interpolation and Boltzmann transport (10 atoms, 22 bands, 322 irreducible k-points): 9 s on 4 vCPUs (Intel Xeon).", "BoltzTraP2, band interpolation and search for valleys (10 atoms, 22 bands, 322 irreducible k-points): 4 s on 4 vCPUs (Intel Xeon).", "Together these used 42 vCPU-minutes."]}}